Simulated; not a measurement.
{"formula": "Li3Tm3ZrS8", "space_group": "R-3m", "property": "electric field gradients and quadrupole couplings", "method": {"name": "r²SCAN", "program": "our DFT code", "known_error": "In our tests on 74 crystals, 83 quadrupole couplings of various elements lay typically 10% from the measured ones, and within 25% four times in five, though small ones can be far off."}, "notes": ["The gradients are for atoms at rest. Vzz is the tensor's principal value of largest size. A coupling is the size of eQVzz/h, for the isotope's tabulated quadrupole moment Q (Stone, IAEA, INDC(NDS)-0833, 2021). A site's number counts its element's sites in the structure's order.", "Any hyperfine field from the 4f moments of Tm is left out.", "The remaining notes are on the crystal's structure and ground state.", "Tm is calculated as trivalent, with its 4f electrons held in the core, so their moment and levels are left out. Its PAW file is pslibrary's, regenerated with an added f projector that was set by agreement with VASP.", "Tm's empty 4f level may really lie below the conduction band, and narrow the gap.", "The gap in r²SCAN is typically 20 to 30% too narrow, by our tests."], "caution": "Some of these results are doubtful; see the notes after them.", "structure": {"cell": {"a": 7.653, "c": 18.418}, "sites": [["Li", "9d", 0.5, 0, 0.5], ["Tm", "9e", 0.5, 0, 0], ["Zr", "3a", 0, 0, 0], ["S", "6c", 0, 0, 0.251], ["S", "18h", 0.1602, 0.8398, 0.0798]], "relaxed_in": "r²SCAN", "starting_structure": "a calculated one from the Alexandria database"}, "values": {"sites": {"Li": {"Vzz_1e21_V_per_m2": 0.006, "asymmetry": 0.38, "Vzz_axis": "at 59° to its shortest bond (to S)", "isotope": "7Li", "quadrupole_coupling_size_MHz": 0.0059, "highest_NQR_line_MHz": 0.003}, "Tm": {"Vzz_1e21_V_per_m2": null}, "Zr": {"Vzz_1e21_V_per_m2": 0.38, "asymmetry": 0.0, "isotope": "91Zr", "quadrupole_coupling_size_MHz": 1.61, "highest_NQR_line_MHz": 0.484}, "S1": {"Vzz_1e21_V_per_m2": 0.059, "asymmetry": 0.0, "isotope": "33S", "quadrupole_coupling_size_MHz": 0.099, "highest_NQR_line_MHz": 0.05}, "S2": {"Vzz_1e21_V_per_m2": 0.42, "asymmetry": 0.83, "isotope": "33S", "quadrupole_coupling_size_MHz": 0.71, "highest_NQR_line_MHz": 0.394}}}, "ground_state": {"method": "r²SCAN", "program": "our DFT code", "energy_above_hull_meV_per_atom": 1, "magnetic_order_without_4f_moments": "none"}, "notes_on_the_results": {"notes": ["In 10²¹ V/m², Vzz comes out as +3.37 (asymmetry 0.19) at Tm. That isn't given as a value, since the 4f electrons are frozen as a round shell, which leaves out their own gradient.", "Where the asymmetry is near 1, Vzz's sign and axis say little."]}, "run_times": {"this_property": ["Our DFT code, r²SCAN single point with electric field gradients (15 atoms, 5×5×5 k-mesh): 20 s on 4 vCPUs (Intel Xeon)."]}}